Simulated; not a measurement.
{"formula": "ScCr4Al8", "space_group": "I4/mmm", "property": "altermagnetism and spin splitting", "method": {"name": "r²SCAN", "program": "dft", "known_error": "Its classing of a given order agreed with a second analysis for all 137 antiferromagnets in our tests, so it is as sure as the calculated order and structure."}, "notes": ["The remaining notes are on the crystal's structure and ground state.", "r²SCAN puts the magnetic metals Cr, Fe and Co too low in energy beside many of their compounds, so one that has been made can seem unstable, most of all where that element is among its competing phases.", "r²SCAN can give a metal moments that are too large, or that the real one lacks, and can choose the wrong order."], "structure": {"cell": {"a": 8.918, "c": 5.155}, "sites": [["Sc", "2a", 0, 0, 0], ["Cr", "8f", 0.25, 0.25, 0.25], ["Al", "8i", 0.3458, 0, 0], ["Al", "8j", 0.2773, 0.5, 0]], "relaxed_in": "r²SCAN", "starting_structure": "a guess, made by putting other elements into another crystal's structure, and relaxing or resizing it with learned potentials"}, "values": {"is_altermagnet": false, "largest_spin_moment_within_a_sphere_μB": 2.8, "best_other_order_less_best_altermagnet_meV_per_magnetic_atom": -197}, "ground_state": {"method": "r²SCAN", "program": "dft", "energy_above_hull_meV_per_atom": 39, "magnetic_order": "antiferromagnetic"}, "notes_on_the_results": {"notes": ["In the calculated order, spins are opposed in all of the Cr–Cr pairs at 2.58 Å. The real crystal's pattern can be another.", "It isn't an altermagnet, since a translation takes one spin's atoms to the other's, which makes the two spins' bands the same at every k-point. Of the orders that were searched, the best altermagnet lies 197 meV per Cr higher. That compares the best order of each sort on the structure and k-points of the search's rougher runs, and so leaves out what each gains by relaxing."]}}